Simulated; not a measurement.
{"formula": "CaSc2Pd4Ga", "space_group": "R-3m", "property": "orbital make-up of the electronic states", "method": {"name": "r²SCAN, with Löwdin's projections of the states", "program": "our DFT code", "known_error": "In our tests on 61 crystals, our DFT code and VASP agreed within 0.05 eV on a centre and 1 point on a share nine times in ten, but another choice of orbitals often changes a share by 10 to 60% of itself, and typically moves a centre by 0.1 eV, or by 0.3 for an early metal's d and 0.7 for a metal's p."}, "notes": ["Our DFT code projects the states on free atoms' orbitals, made orthogonal by Löwdin's method, and our own script averages over energy, so counts and shares are approximate.", "A shell's centre is the mean energy of the middle 80% of its filled states, over all its element's atoms, and its marks are the means around their 10% and 90% points. Its count includes its share of the bonds, so a formally empty shell has one too.", "Energies are from the Fermi level, and states are counted down to −12 eV, or −17 for Sc 3d, Ga 4s and Ga 4p. A shell may have gaps between its marks, so its centre is a mean and needn't be a level. Weight in a distant band can pull a mark far out, and the centre too.", "Densities of states are of both spins, and are converged to about 5%, except beside narrow peaks and in dips. Those at the Fermi level are averaged over about 0.1 eV, so beside a steep edge they take in its tail.", "The rest of the states lies in shells that aren't named, such as most elements' outer s, or in no orbital, as between the atoms. Most metals' empty p shells aren't projected on, so their neighbours' counts and shares take in part of that weight.", "The empty d shell of Ca is projected on for the shares, and not for the counts.", "The d shells of Ca and Sc are wide enough to take in part of the neighbours' states, so their weight in the filled states and at the Fermi level can be too high."], "values": {"filled_shells": {"Sc 3d": {"electrons_per_atom": 1.7, "centre_eV": -2.47, "lower_mark_eV": -4.7, "upper_mark_eV": -0.2}, "Pd 4d": {"electrons_per_atom": 9.4, "centre_eV": -3.42, "lower_mark_eV": -4.4, "upper_mark_eV": -2.3}, "Ga 4s": {"electrons_per_atom": 1.2, "centre_eV": -6.9, "lower_mark_eV": -8.3, "upper_mark_eV": -1.6}, "Ga 4p": {"electrons_per_atom": 2.6, "centre_eV": -3.11, "lower_mark_eV": -5.3, "upper_mark_eV": -0.3}}, "states_at_the_fermi_level_per_eV_per_atom": 0.6, "mean_states_per_eV_per_atom_in_ranges_from_the_fermi_level": {"−1.5 to 0 eV": 0.44, "−0.3 to 0 eV": 0.58, "0 to 0.3 eV": 0.53, "0 to 1.5 eV": 0.53}, "shares_at_the_fermi_level_percent": {"Sc 3d": 36, "Pd 4d": 16, "Ga 4p": 14, "Ca 3d": 8, "Ga 4s": 2, "the rest": 23}, "states_at_the_fermi_level_per_eV_per_atom_of_its_element": {"Ca 3d": 0.4, "Sc 3d": 0.87, "Pd 4d": 0.19, "Ga 4s": 0.093, "Ga 4p": 0.7}}, "structure": {"cell": {"a": 4.61, "c": 23.497}, "sites": [["Ca", "3a", 0, 0, 0], ["Sc", "6c", 0, 0, 0.2414], ["Pd", "6c", 0, 0, 0.128], ["Pd", "6c", 0, 0, 0.3912], ["Ga", "3b", 0, 0, 0.5]], "relaxed_in": "r²SCAN", "starting_structure": "a calculated one from the Alexandria database"}, "ground_state": {"method": "r²SCAN", "program": "our DFT code", "energy_above_hull_meV_per_atom": 99, "magnetic_order": "none"}, "notes_on_the_results": {"notes": ["Within 1.5 eV of the Fermi level the density of states, per eV and atom and averaged over about 0.1 eV, is highest (0.83) at the upper end of that range. Within 1.5 eV of the Fermi level it is lowest (0.23) at −1.40 eV."]}, "run_times": {"this_property": ["Our DFT code, r²SCAN single point with density of states, 2 runs (8 atoms, 9×9×9 k-mesh, 17×17×17 k-mesh for the density of states): 15 to 23 s each on 16 vCPUs (AMD EPYC).", "Of these, the runs added for the analysis of the shells (methods run: r²SCAN) used 6.1 vCPU-minutes.", "Of these, the runs added for the analysis of the Fermi level (methods run: r²SCAN) used 4.0 vCPU-minutes.", "A calculation may also rest on runs that weren't added for it."]}}